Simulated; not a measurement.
{"series": "Loss of I from PtIₙ as a radical, in the gas", "what_changes": "the number of ligands, n", "about": "These values are gathered from the members' own records, and the series may have further members that aren't given here. A pair of members is compared in the methods that have both. The methods disagree on it if two put it in opposite orders, each by more than any stated margin, and it's otherwise too close to tell if one is within that margin. Signs are counted likewise. A percentage is null where the mean size is within the margin. Agreement between methods doesn't show that they're right.", "quantities": [{"quantity": "the reaction's enthalpy at 298 K, in kJ/mol", "methods_and_checks": ["Single points, in Gaussian bases, on PBE0-D3(BJ) structures, with shared vibrational and spin–orbit terms. CCSD(T) is in a triple-zeta basis, with MP2's correction to quadruple zeta. A member may never have been made. The check that follows covers only the members that are marked as within it. On 30 measured transition metals' bond enthalpies (nearly all to F, Cl or methyl, and none of them to Zr or Hf), ωB97M-V is off by a mean of 18 kJ/mol (4.8%), and passes the marks that were set beforehand."], "members": [{"member": "PtI4", "note": "In ωB97M-V, PtI4 is a mixture of spins (⟨S²⟩ is 1.02, against 0.00 for a pure singlet), and its energy isn't corrected for that. The DFT code warned of PtI4 in ωB97M-V (changed spin), so that method's value is less sure. The DFT code warned of PtI4 in ωB97M(2) (changed spin), so that method's value is less sure. The DFT code warned of PtI4 in r²SCAN-D4 (changed spin), so that method's value is less sure. Its own record has more doubts.", "ωB97M-V": 123.8, "PBE0-D3(BJ)": 144.3, "r²SCAN-D4": 145.3, "ωB97M(2)": 124.8}, {"member": "PtI3", "note": "PtI2 has a degenerate ground state, whose spin–orbit lowering (about 18 kJ/mol to first order) is treated only roughly, and may be missed in part or wholly. Every method shares that error. CCSD(T) is unsure for PtI2, whose T1 diagnostic is 0.041. The DFT code warned of PtI2 in CCSD(T) (reference not lowest), so that method's value is less sure.", "ωB97M-V": 110.1, "PBE0-D3(BJ)": 134.3, "r²SCAN-D4": 135.9, "ωB97M(2)": 136.2, "CCSD(T)": 131.3}, {"member": "PtI2", "note": "PtI2 has a degenerate ground state, whose spin–orbit lowering (about 18 kJ/mol to first order) is treated only roughly, and may be missed in part or wholly. Every method shares that error. PtI has a degenerate ground state, whose spin–orbit lowering (about 27 kJ/mol to first order) is treated only roughly, and may be missed in part or wholly. Every method shares that error. CCSD(T) is unsure for PtI2, whose T1 diagnostic is 0.041. The DFT code warned of PtI2 in CCSD(T) (reference not lowest), so that method's value is less sure. The DFT code warned of PtI in CCSD(T) (reference not lowest), so that method's value is less sure. Its own record has more doubts.", "ωB97M-V": 206.2, "PBE0-D3(BJ)": 245.4, "r²SCAN-D4": 271.3, "ωB97M(2)": 237.0, "CCSD(T)": 230.7}, {"member": "PtI", "note": "PtI has a degenerate ground state, whose spin–orbit lowering (about 27 kJ/mol to first order) is treated only roughly, and may be missed in part or wholly. Every method shares that error. Pt has a degenerate ground state, whose spin–orbit lowering (about 50 kJ/mol to first order) is treated only roughly, and may be missed in part or wholly. Every method shares that error. In ωB97M-V the broken-symmetry singlet (a mixture of spins, with ⟨S²⟩ = 0.64 in ωB97M-V) of Pt is only 10 kJ/mol higher, which is too little to be sure of its spin. The DFT code warned of PtI in CCSD(T) (reference not lowest), so that method's value is less sure. Its own record has more doubts.", "ωB97M-V": 213.2, "PBE0-D3(BJ)": 231.9, "r²SCAN-D4": 251.4, "ωB97M(2)": 232.6, "CCSD(T)": 231.0}], "agreement": {"margin": 4.0, "all methods": {"on_each_member's_sign": {"agree": 4, "disagree": 0}, "on_each_pair's_order": {"agree": 4, "disagree": 2}}, "PBE0-D3(BJ) against ωB97M-V": {"on_each_member's_sign": {"agree": 4, "disagree": 0}, "on_each_pair's_order": {"agree": 5, "disagree": 1}, "mean_difference": 25.7, "mean_absolute_difference_as_percent_of_the_mean_size": 15.7, "mean_absolute_difference_in_changes_between_members_as_percent_of_their_mean_size": 16.6}, "r²SCAN-D4 against ωB97M-V": {"on_each_member's_sign": {"agree": 4, "disagree": 0}, "on_each_pair's_order": {"agree": 5, "disagree": 1}, "mean_difference": 37.7, "mean_absolute_difference_as_percent_of_the_mean_size": 23.1, "mean_absolute_difference_in_changes_between_members_as_percent_of_their_mean_size": 36.6}, "ωB97M(2) against ωB97M-V": {"on_each_member's_sign": {"agree": 4, "disagree": 0}, "on_each_pair's_order": {"agree": 4, "disagree": 2}, "mean_difference": 19.3, "mean_absolute_difference_as_percent_of_the_mean_size": 11.8, "mean_absolute_difference_in_changes_between_members_as_percent_of_their_mean_size": 24.5}, "CCSD(T) against ωB97M-V": {"on_each_member's_sign": {"agree": 3, "disagree": 0}, "on_each_pair's_order": {"agree": 2, "disagree": 0, "too_close_to_tell": 1}, "mean_difference": 21.2, "mean_absolute_difference_as_percent_of_the_mean_size": 12.0, "mean_absolute_difference_in_changes_between_members_as_percent_of_their_mean_size": 6.5}}}, {"quantity": "the length of the bond that breaks, in Å", "methods_and_checks": ["Relaxed in PBE0-D3(BJ), in the DFT code. On 33 measured gas-phase bond lengths, PBE0-D3(BJ) is off by a mean of 0.009 Å (0.5%), and passes the marks that were set beforehand."], "members": [{"member": "PtI4", "PBE0-D3(BJ)": 2.591}, {"member": "PtI3", "PBE0-D3(BJ)": 2.492}, {"member": "PtI2", "PBE0-D3(BJ)": 2.443}, {"member": "PtI", "PBE0-D3(BJ)": 2.414}]}]}